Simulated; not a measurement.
{"formula": "SrPtF6", "space_group": "R-3", "property": "spin–orbit splittings at the band edges", "method": {"name": "r²SCAN with spin–orbit coupling", "program": "dft", "known_error": "In our tests on 11 semiconductors with no atom heavier than tellurium, r²SCAN's split-off energies were typically 5% under the measured ones (in Carrier and Wei, arXiv:cond-mat/0403409), while its gaps are usually too narrow, and its spin splittings have had only one test against measurement (Sakano et al., arXiv:1205.3005)."}, "notes": ["The bands, and so the gap, were made self-consistent with spin–orbit coupling, with no atom moved.", "The crystal has an inversion, which with time reversal keeps every level twofold, so no band's spins are split.", "Coordinates of k are in the reciprocal axes of the conventional cell.", "The remaining notes are on the crystal's structure and ground state.", "In our tests on compounds of Rh, Ir, Pd, Pt or Au with oxygen or a halogen, the gap in r²SCAN was typically 30 to 50% narrower than HSE06's, which may itself be too wide.", "With spin–orbit coupling a gap in r²SCAN is usually too narrow, so it needn't be nearer the real one than the gap without."], "caution": "The crystal's structure or ground state is in some doubt; see the notes after the results.", "values": {"r²SCAN_gap_without_the_coupling_eV": 3.26, "r²SCAN_gap_with_the_coupling_eV": 3.01, "valence_top_at": "zone-boundary point k = (0, 0, 1.5)", "conduction_bottom_at": "zone-boundary point k = (0, 0.5, 1)", "valence_split_off_energy_eV": 0.69, "valence_spin_splitting_meV": 0, "valence_spin_splitting_coefficient_α_eV_Å": 0, "conduction_spin_splitting_meV": 0, "conduction_spin_splitting_coefficient_α_eV_Å": 0}, "structure": {"cell": {"a": 5.315, "c": 15.408}, "sites": [["Sr", "3a", 0, 0, 0], ["Pt", "3b", 0, 0, 0.5], ["F", "18f", 0.0262, 0.306, 0.4251]], "relaxed_in": "r²SCAN", "starting_structure": "a calculated one, made by putting other elements into a structure from the Materials Project or the Crystallography Open Database and relaxing it with the learned potential PET-OMat"}, "ground_state": {"method": "r²SCAN", "program": "dft", "energy_above_hull_meV_per_atom": 36, "magnetic_order": "none"}, "notes_on_the_results": {"notes": ["Without the coupling, the valence edge at the zone-boundary point k = (0.5, 0, 0.5) has three levels within 217 meV. With it, the second pair of levels there lies 633 meV lower than the first, and the third 784 meV lower. That fits one threefold level which the crystal field has split, with a split-off energy of 691 meV, though the levels' orbitals weren't examined. The coupling has the reverse of its sign in p orbitals, so papers often give this energy a minus sign.", "Without the coupling, the conduction edge isn't a threefold level that lies clear of the other bands, so it gets no split-off energy.", "The remaining notes are on the crystal's structure and ground state.", "The crystal lies 36 meV per atom above another structure of this formula, one from our own calculations in space group R-3 too but with its atoms arranged differently."]}, "run_times": {"this_property": ["r²SCAN+SOC single point with band energies (8 atoms, 81 k-points, with a search for the band edges over many further k-points): 8 s on 16 vCPUs (AMD EPYC)."]}}